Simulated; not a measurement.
{"material": "amorphous Si₅₄Ca₂₇La₁₉ oxide", "nominal_atomic_percent": {"Ca": 10.25, "La": 7.21, "O": 62.05, "Si": 20.49}, "how_its_cells_were_made": "The learned potential PET-MAD-S 1.6 cooled 6 melts of about 101 atoms (starting temperature 3600 to 4200 K) at 80 to 93 K/ps, with its pressure corrected to DFT's, to 45% of their starting temperature, and then to 300 K in a few ps. VASP, in r²SCAN+rVV10 without spin, then relaxed each glass's atoms and volume at 0 K. Springs kept the hot anions from pairing. So fast a quench leaves more disorder than a real glass has, and the composition may really crystallise or unmix.", "cell": "Number 5 of 6. One cell's values scatter about the glass's.", "atoms_in_the_cell": {"Ca": 11, "La": 6, "O": 62, "Si": 21}, "structure": {"method": "A learned potential's quench, last relaxed in r²SCAN+rVV10 by our DFT code.", "cubic_cell_side_angstrom": 11.054, "positions_angstrom": {"Ca": [[4.62, 3.09, 5.33], [4.56, 9.88, 10.02], [9.8, 5.27, 2.88], [9.81, 7.5, 10.89], [1.45, 6.63, 3.98], [3.1, 6.23, 6.79], [10.09, 4.22, 10.71], [5.11, 5.06, 9.18], [4.52, 8.98, 4.38], [0.73, 2.19, 2.35], [1.41, 3.59, 7.94]], "La": [[7.76, 9.97, 1.24], [8.81, 8.62, 5.48], [3.78, 4.44, 1.98], [10.32, 1.19, 6.09], [4.0, 0.39, 2.06], [6.29, 10.95, 6.96]], "O": [[8.67, 10.17, 7.54], [2.96, 6.78, 2.35], [1.12, 10.17, 5.78], [6.06, 10.54, 3.16], [1.58, 8.78, 1.26], [8.42, 2.42, 6.77], [0.19, 0.6, 3.86], [6.03, 0.4, 0.22], [10.04, 9.42, 1.27], [4.84, 0.68, 8.56], [0.81, 4.27, 3.51], [7.41, 4.59, 8.17], [3.06, 7.08, 10.84], [2.51, 2.41, 1.02], [10.31, 6.57, 4.87], [9.42, 4.94, 6.64], [4.19, 9.04, 1.19], [7.98, 1.12, 2.69], [0.64, 1.32, 10.67], [1.88, 8.73, 7.82], [0.82, 7.1, 9.52], [7.97, 8.54, 3.32], [2.8, 2.27, 9.37], [2.81, 2.58, 3.76], [2.81, 5.34, 8.93], [8.47, 5.44, 0.81], [4.45, 3.23, 7.63], [5.4, 4.37, 3.64], [5.16, 6.65, 7.48], [10.83, 7.03, 1.99], [3.04, 0.17, 10.93], [6.07, 1.4, 4.9], [10.53, 7.56, 7.18], [6.97, 7.42, 1.31], [2.88, 4.76, 5.09], [5.64, 5.16, 0.63], [5.17, 2.41, 1.63], [5.88, 9.06, 8.42], [0.34, 9.02, 3.6], [7.65, 6.01, 3.61], [9.4, 0.48, 9.72], [2.62, 8.0, 5.44], [10.5, 2.92, 9.01], [7.73, 7.2, 7.57], [2.63, 10.38, 3.6], [8.15, 10.9, 4.97], [1.03, 2.82, 5.8], [8.25, 9.19, 10.14], [5.35, 2.76, 10.05], [9.46, 5.96, 9.28], [6.94, 6.41, 9.91], [10.6, 9.22, 9.15], [6.42, 8.67, 5.97], [0.36, 0.75, 8.01], [3.82, 10.11, 6.39], [9.83, 2.97, 1.68], [5.45, 7.31, 3.51], [1.19, 5.02, 11.03], [7.54, 2.61, 0.57], [0.94, 5.51, 6.79], [7.03, 4.35, 5.61], [7.94, 3.59, 3.24]], "Si": [[10.73, 1.36, 9.33], [4.37, 2.17, 8.83], [2.43, 9.33, 6.38], [1.83, 3.6, 4.61], [6.02, 2.03, 0.33], [6.91, 7.37, 2.99], [7.04, 0.51, 3.97], [1.13, 10.37, 4.13], [3.01, 7.93, 1.22], [6.18, 7.87, 7.39], [8.32, 2.59, 2.01], [9.15, 10.02, 9.09], [10.58, 6.05, 6.38], [1.97, 6.06, 10.12], [8.0, 6.05, 8.71], [0.14, 8.59, 2.01], [0.46, 8.16, 8.36], [6.91, 4.6, 4.01], [7.0, 5.99, 0.47], [2.25, 1.53, 10.75], [8.11, 3.98, 6.8]]}}, "density": {"method": "The volume that VASP's r²SCAN+rVV10 gave after the learned potential's quench.", "known_error": "It was 4% from the measured density (root mean square) in 45 oxide glasses and dense films.", "g_per_cm3": 3.51}, "thermal_conductivity": {"method": "Calculated by the harmonic theory of Allen and Feldman, in r²SCAN+rVV10 without spin, by our plane-wave PAW DFT code. That relaxed the cell's atoms again at its volume, to 0.003 eV/Å, and found its force constants by perturbation theory, at 500 eV and Γ. They were interpolated to 4×4×4 wavevectors, with the long-ranged forces of the Born charges. A mode's diffusivity sums its couplings to the others by the heat flux, and we gave that sum's delta function a Gaussian's standard deviation of 1.2 meV, which is four spacings of the lower half of the modes. The modes have Bose–Einstein statistics, and the structure is frozen at every temperature. Anharmonicity, the long free paths of sound waves, any electrons' heat and a film's interfaces are left out.", "known_error": "It usually reads low, and it failed its check on films. For about 55 bulk oxide glasses at room temperature, it gave a median 0.8 of the measured value, and 0.65 to 1.1 for eight in ten. About a quarter of those were measured as diffusivities, which we multiplied by our own heat capacities. For 19 oxide and nitride films the median was 0.8 too, but that range was 0.5 to 1.6, and it predicted the changes between one laboratory's films no better than assuming none. In–Zn and In–Ga–Zn oxides read 0.45 to 0.75, and no oxide of Hf or Zr could be checked. Other temperatures are nearly unchecked, and the cold values can be much lower still, as Si₃N₄'s was at 100 K.", "cautions": ["Some of these results are doubtful; see the notes after them."], "at_300_k_w_per_m_k": 0.731, "along_x_y_and_z_at_300_k_w_per_m_k": [0.697, 0.67, 0.825], "by_temperature_w_per_m_k": {"100 K": 0.393, "150 K": 0.53, "200 K": 0.62, "250 K": 0.684, "300 K": 0.731, "400 K": 0.794, "500 K": 0.834, "600 K": 0.859}, "notes_on_the_results": {"cautions": ["In this cell, some interpolated modes away from Γ are imaginary, and are left out."]}}, "dielectric_response": {"method": "Perturbation theory in r²SCAN+rVV10 by our DFT code, on a shifted 2×2×2 mesh, with the ions' part from the harmonic modes at Γ. One soft mode can dominate that part in a cell.", "known_error": "These weren't themselves checked against measurements. In 356 oxide cells both constants were a median 2% above those of a method in VASP, whose static constant erred by about 25% against measured oxides. That one was 1.6 to 1.8 times too high for five of nine films with much La or Zr, and only 0.4 to 0.6 of the four highest measured constants, those of Nb₂O₅, SrTa₂O₆, LaLuO₃ and a bismuth borate.", "electronic_dielectric_constant": 2.9, "static_dielectric_constant": 10.3, "mean_born_charges_e": {"Ca": 2.4, "La": 3.96, "O": -1.88, "Si": 3.16}}, "run_times": ["r²SCAN+rVV10 relaxation, perturbation theory with a field and Allen–Feldman sums in our DFT code (100 atoms): 466 s on 16 vCPUs (AMD EPYC)."]}